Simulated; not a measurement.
{"formula": "RbTl3(SeO4)2", "space_group": "P-3m1", "property": "spin–orbit splittings at the band edges", "method": {"name": "r²SCAN with spin–orbit coupling", "program": "dft", "known_error": "In our tests on 11 semiconductors with no atom heavier than tellurium, r²SCAN's split-off energies were typically 5% under the measured ones (in Carrier and Wei, arXiv:cond-mat/0403409), while its gaps are usually too narrow, and its spin splittings have had only one test against measurement (Sakano et al., arXiv:1205.3005)."}, "notes": ["The bands, and so the gap, were made self-consistent with spin–orbit coupling, with no atom moved.", "The crystal has an inversion, which with time reversal keeps every level twofold, so no band's spins are split.", "The remaining notes are on the crystal's structure and ground state.", "The gap in r²SCAN is typically 20 to 30% too narrow, by our tests.", "With spin–orbit coupling a gap in r²SCAN is usually too narrow, so it needn't be nearer the real one than the gap without."], "structure": {"cell": {"a": 6.117, "c": 8.295}, "sites": [["Rb", "1a", 0, 0, 0], ["Tl", "1b", 0, 0, 0.5], ["Tl", "2d", "1/3", "2/3", 0.199], ["Se", "2d", "1/3", "2/3", 0.6929], ["O", "2d", "1/3", "2/3", 0.4948], ["O", "6i", 0.1869, 0.8131, 0.7616]], "relaxed_in": "r²SCAN", "starting_structure": "a calculated one from the Alexandria database"}, "values": {"r²SCAN_gap_without_the_coupling_eV": 3.74, "r²SCAN_gap_with_the_coupling_eV": 3.58, "valence_top_at": "H", "conduction_bottom_at": "L", "valence_spin_splitting_meV": 0, "valence_spin_splitting_coefficient_α_eV_Å": 0, "conduction_spin_splitting_meV": 0, "conduction_spin_splitting_coefficient_α_eV_Å": 0}, "ground_state": {"method": "r²SCAN", "program": "dft", "energy_above_hull_meV_per_atom": 10, "magnetic_order": "none"}, "notes_on_the_results": {"notes": ["Without the coupling, neither edge is a threefold level that lies clear of the other bands, so no split-off energy is given."]}, "run_times": {"this_property": ["r²SCAN+SOC single point with band energies (14 atoms, 36 k-points, with a search for the band edges over many further k-points): 10 s on 16 vCPUs (Intel Xeon)."]}}